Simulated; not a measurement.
{"title": "A matched pair for the selective deposition of HfO₂: Hf(NMe₂)₄, with EtOH as the inhibitor, on Pt(111) and on HfO₂", "precursor": "Hf(NMe₂)₄ [tetrakis(dimethylamido)hafnium]", "inhibitor": "EtOH [ethanol]", "co-reactant": "H₂O [water]", "series": ["Selective deposition: Hf(NMe₂)₄ [tetrakis(dimethylamido)hafnium], after EtOH [ethanol], on two surfaces. The first is each member in turn, and the second is amorphous HfO₂ with 6.7 OH per nm²", "Selective deposition: Hf(NMe₂)₄ [tetrakis(dimethylamido)hafnium], after each inhibitor, on two surfaces. The first is bare Pt(111), and the second is amorphous HfO₂ with 6.7 OH per nm²"], "method": "Plane-wave PAW DFT, on periodic slabs. Learned potentials quenched any glass and proposed the poses and paths, and r²SCAN+rVV10 refined the lowest, so it gives the structures, bond lengths and charges. The other functionals' energies are single points on those structures, with hybrids only where the slab has a gap. A lower pose or path may exist, and only a few sorts of first reaction were searched. On a layer those were up to three sorts at what is left of the surface, and one attack on the inhibitor.", "known_errors": "Such calculations failed our test of whether they predict a measured selectivity. A kinetic rule, which we fixed beforehand, turned their energies into a call of growth on one surface, on the other, or with no selectivity. It was right for 22 of 50 published cases (44%), where always saying “no selectivity” is right for 25. Of the 25 selective cases it got 6 and had 3 backwards, and it called 9 of the other 25 selective. Where all the functionals agreed it was right for 19 of 38. On 24 further cases it got 11, as does that same guess. This tests the slabs, the energies and that rule together, and says nothing of any one energy's accuracy. The simpler comparisons of rates that are given here weren't tested themselves, and neither they nor the methods' agreement should be read as a forecast of whether or where a film grows. Each surface is one small, ideal patch, which is taken to stay as it is. A rate is that of the most reactive site that was found, however scarce, so a face with few such sites can seem as reactive as one with many. Steps, grain boundaries, dirt, later reactions, the precursor's decomposition in the gas and the growth of nuclei are left out, so a ratio of first steps' rates isn't a film's selectivity. This method's transition states missed our check against measurements: r²SCAN+rVV10 put 18 of 19, mostly of small molecules on silicon and metals, lower against the gas than experiments do, and was off by 0.38 eV on average (76% of their mean size, or 3.7 decades in a rate at 250 °C), and rev-vdW-DF2 by 0.30 eV (59%). A second check judged r²SCAN+rVV10's mean errors by pass marks that we fixed beforehand. Its measurements are mostly of small molecules, and its desorptions mostly of weakly bound ones, near 200 K. The 55 free-energy barriers to desorption from metals were 22% off, mostly too high, which passes, but is no better than guessing one value for all (rev-vdW-DF2 was 30% off, mostly too low, and misses). Without Au and Ag r²SCAN+rVV10's error is 32%, which would miss. The 31 on bare oxides and graphite were 18% off, which passes (rev-vdW-DF2 was 29% off, and misses). The 20 prefactors of desorption were 1.5 decades off, mostly too high, which only just passes, but is no better than guessing one value for all. The 16 free-energy barriers to a first reaction on metals were 26% off, mostly too low, which misses (rev-vdW-DF2 was 26% off, mostly too low, and misses). The 14 free-energy barriers to a layer's decomposition on metals were 51% off, mostly too high, which misses, and is no better than guessing one value for all (rev-vdW-DF2 was 50% off, and misses). The worst was four times too high, in a perfect layer that left its fragments no free site, and 3 more layers gave no value. The 10 chances that a precursor reacts at a collision were 4.2 decades off, too high in 8, which misses, and is no better than guessing one value for all (rev-vdW-DF2 was 4.0 decades off, too high in 8, and misses). About half of those references are our estimates from the dose that saturates a face, whereas the calculation is for its best site. The 12 chances that H₂ or CH₄ reacts at a collision with a metal were 1.6 decades off, too high in 12, which passes (rev-vdW-DF2 was 1.0 decades off, too high in 10, and passes). The 43 full layers' densities were 27% off, which misses. On metals the outcome was right for 42 of 43 molecules that react on heating, and 18 of 27 that leave whole, which misses. Another 5 of its slowest cases hadn't ended. No rate was checked for a precursor of Mo, Ru or Hf, on a native oxide, or for any precursor on a layer.", "definitions": "Energies are electronic ones, in eV, with no zero-point term. A binding energy, a top and a reaction energy count from the surface and the molecule apart, and are negative where they lie lower. A reaction's top is its highest saddle, or what stands in for one, and its products may lie higher still. Its barrier is that top above the whole molecule's bound state, as it's given. No barrier was searched between that state and the gas or a path's start, so the desorption barrier is taken as the binding's size. A reaction's values are those of the site where its path was followed, and its product may lie lower at another. A table of the fastest reaction's rates takes each method's own fastest at each temperature. But on a layer each reaction's way in from the gas was followed too, and gives the top where it's the harder step. A layer's loss counts from the intact layer, with any co-reactant apart. It's that of one of the better-held molecules, so a weaker one may go sooner, and the last ones later. A method that has no value for it is given r²SCAN+rVV10's in the fates. Those and the uptakes are a freshly dosed layer's, before any co-reactant. A star marks what is bound to the surface, and ·H a molecule or ligand that has taken up a hydrogen.", "rates": {"about": "Rates are by transition-state theory, from each named method's energies on r²SCAN+rVV10's structures, with a value for each temperature. The spread is the range of the methods' logarithms. rev-vdW-DF2 and optB88-vdW are close kin, so their agreement shows little. Gases are ideal, with their translation, rigid rotation, symmetry number and spin. Calculated vibrations are r²SCAN+rVV10's harmonic ones, of the whole molecule and of the surface's light atoms that it engages. A small imaginary one counts as real, and any under 50 cm⁻¹ is raised to that. Estimated vibrations come from a rule of ours, which turns a gas's rigid motions into soft vibrations and is fitted to calculated ones, so their prefactors are only typical ones. On 919 calculated states, most of them outside that fit, it misses the free energy's thermal part by 12% on average (about 13-fold in a rate at 280 °C), and by far more with bulky ligands, so it's shifted to match a like calculated state where there is one. For a bulky precursor that is bonded or reacting on an insulator's layer, that shift instead comes from fits of ours to how tightly its structure is held, made on about 4,000 calculated states. With each face left out in turn, they miss those states' thermal part by 5% on average (about threefold in a rate at 250 °C). They're less sure in the most crowded states, and at a top that is no saddle. On a conductor's layer the same fits are used, and are less sure, since they were made on insulators. They're corrected there by half of their mean miss on the clean face, for that precursor or else for others. Every site is taken to cover 0.2 nm², to match the calculated one, to ignore its neighbours and to trap each molecule that strikes it while it's empty. Desorption follows from that by detailed balance. “At once” marks a constant over kT/h, about 10¹³ s⁻¹, where this theory fails and no spread is given. A reaction's rate is how fast an unreacted site is converted for good, if that were its only reaction. A product can fall back until its by-product leaves, or until a further step uses it up, which is assumed to take a second. Only the time that a site spends unreacted is counted, so a rate can exceed that step's. A layer's group that leaves as a molecule counts as lost only once it's in the gas. An H atom that splits off an arriving molecule on a metal is assumed not to return. The rate includes the wait for a molecule, so it can't exceed the collisions, and methods that all reach that limit may still differ on the barrier. Tunnelling, other conformers and a weakly bound molecule's free gliding are left out, so the spread isn't the whole error. These are single steps on an ideal face, and not rates of growth.", "celsius": [150, 250, 350], "pressures_Pa": {"precursor": 10, "inhibitor": 100, "co-reactant": 100}}, "surfaces": {"Pt(111)": {"is": "bare Pt(111)", "work_function_eV": {"r²SCAN+rVV10": 5.82}}, "HfO₂": {"is": "amorphous HfO₂ with 6.7 OH per nm²", "note": "This is one patch of 1.2 nm² of one glass, whose sites differ from each other and from other patches'.", "slab's_band_edges_from_the_vacuum_eV": {"r²SCAN+rVV10": {"highest_filled": -5.69, "lowest_empty": -1.4}, "HSE06-D3(BJ)": {"highest_filled": -6.39, "lowest_empty": -1.07}}}}, "precursor_on_the_clean_surfaces": {"Pt(111)": {"cell": "1.07 nm², 64 atoms before the gas, 3×3 k-points and 570 eV", "doubts": ["Some of these results are doubtful; see the notes after them."], "whole_molecule": {"held_by": "4 bonds between its Hf and the face's Pt and 2 bonds between its N and the face's Pt", "shortest_distances_Å": {"its Hf to the face's Pt": 2.8, "its N to the face's Pt": 2.09}, "its_most_stretched_bond": "Hf–N, by 15%", "bader_charge_of_the_bound_molecule_e": 0.65, "binding_energy_eV": {"r²SCAN+rVV10": -4.27, "rev-vdW-DF2": -3.48, "optB88-vdW": -3.66, "spread": "0.79 eV (19%)"}, "vibrations": "calculated", "desorption": {"log10_rate_constant_per_second": {"r²SCAN+rVV10": [-26.0, -16.5, -10.0], "rev-vdW-DF2": [-16.6, -8.9, -3.7], "optB88-vdW": [-18.7, -10.6]}}}, "fastest_reaction_by_r²SCAN+rVV10_at_250_C": {"equation": "Hf(NMe₂)₄ → C₈H₂₃HfN₄* + H*, by C–H scission", "doubts": ["Some of these results are doubtful; see the notes after them."], "sort": "scission of one of its C–H bonds", "lengths_at_its_top_Å": {"C–H, parting": 1.72}, "bader_charge_of_the_gas's_atoms_at_its_end_e": 0.57, "reaction_energy_eV": {"r²SCAN+rVV10": -4.41, "rev-vdW-DF2": -3.47, "optB88-vdW": -3.49, "spread": "0.94 eV (21%)"}, "vibrations": "calculated", "notes_on_the_results": {"doubts": ["By r²SCAN+rVV10 at 250 °C its H could return within a second, so its rate holds only if that H is carried off.", "Its reaction energy is that of a lower form of the product, to which no way was calculated."]}}, "other_reactions": [{"equation": "Hf(NMe₂)₄ → Hf(NMe₂)₃* + NMe₂*", "doubts": ["Some of these results are doubtful; see the notes after them."], "r²SCAN+rVV10": {"reaction_energy_eV": -3.76}, "notes_on_the_results": {"doubts": ["At 250 °C its product mostly falls back.", "One of its bonds parts where no saddle was located, so its saddle is that of another stage.", "On its path the molecule comes near its periodic image, so the values include that contact.", "Its reaction energy is that of a lower form of the product, to which no way was calculated."]}}], "notes_on_the_results": {"doubts": ["The program warned of the electronic state or energy of the bound molecule (unconfirmed nonmagnetic state)."]}}, "HfO₂": {"cell": "1.19 nm², 105 atoms before the gas, 1×1 k-points and 540 eV", "doubts": ["Some of these results are doubtful; see the notes after them."], "whole_molecule": {"held_by": "1 bond between its Hf and the face's O, 1 bond between its N and the face's Hf and 1 hydrogen bond between its N and the face's H", "shortest_distances_Å": {"its Hf to the face's O": 2.13, "its N to the face's Hf": 2.33, "its N to the face's H": 1.88}, "its_most_stretched_bond": "Hf–N, by 11%", "bader_charge_of_the_bound_molecule_e": 0.07, "binding_energy_eV": {"r²SCAN+rVV10": -2.19, "rev-vdW-DF2": -1.83, "optB88-vdW": -2.14, "HSE06-D3(BJ)": -2.18, "ωB97M-V": -2.24, "spread": "0.41 eV (19%)"}, "vibrations": "calculated", "desorption": {"log10_rate_constant_per_second": {"r²SCAN+rVV10": [-2.5, 2.2, 5.5], "rev-vdW-DF2": [5.7, 8.3], "optB88-vdW": [-1.9, 2.7, 5.9], "HSE06-D3(BJ)": [-2.4, 2.3, 5.5], "ωB97M-V": [-3.2, 5.0]}}}, "fastest_reaction_by_r²SCAN+rVV10_at_250_C": {"equation": "O–H* + Hf(NMe₂)₄ → O–Hf(NMe₂)₃* + HNMe₂", "doubts": ["Some of these results are doubtful; see the notes after them."], "sort": "exchange of its NMe₂ with the face's O–H", "lengths_at_its_top_Å": {"O–H, parting": 1.1, "H–N, forming": 1.5, "Hf–O, forming": 2.56}, "desorption_barrier_of_the_by_product_eV": {"r²SCAN+rVV10": 1.08, "rev-vdW-DF2": 0.94, "optB88-vdW": 1.08, "ωB97M-V": 1.17}, "vibrations": "calculated and estimated", "notes_on_the_results": {"doubts": ["Another proposed path, which might be lower, came to nothing in DFT."]}}, "other_reactions": [{"equation": "Hf(NMe₂)₄ → HfC₈H₂₄N₄(H)*, with what it took from the face in brackets", "no_result": "DFT followed it, but its top, its product or its rate was unsound, so its values are left out. As calculated it wasn't clearly faster than those that are given, though it might be."}, {"equation": "Hf(NMe₂)₄ → Hf(NMe₂)₃* + NMe₂*", "no_result": "DFT followed it, but its top, its product or its rate was unsound, so its values are left out. As calculated it wasn't clearly faster than those that are given, though it might be."}], "notes_on_the_results": {"doubts": ["The face has rearranged under the bound molecule, in that 1 of its Hf–O bonds parted. The binding includes that, and no barrier to it was searched for."]}}}, "inhibitor_on_the_clean_surfaces": {"Pt(111)": {"cell": "1.07 nm², 64 atoms before the gas, 3×3 k-points and 570 eV", "doubts": ["Some of these results are doubtful; see the notes after them."], "whole_molecule": {"held_by": "1 bond between its O and the face's Pt", "shortest_distances_Å": {"its O to the face's Pt": 2.28}, "bader_charge_of_the_bound_molecule_e": 0.11, "binding_energy_eV": {"r²SCAN+rVV10": -0.83, "rev-vdW-DF2": -0.64, "optB88-vdW": -0.7, "spread": "0.19 eV (23%)"}, "vibrations": "calculated", "desorption": {"log10_prefactor_per_second_at_250_C": 16.4, "log10_rate_constant_per_second": {"r²SCAN+rVV10": [7.5, 9.3, 10.4], "rev-vdW-DF2": [9.8, 11.1, 11.9], "optB88-vdW": [10.5, 11.5]}}}, "fastest_reaction_by_r²SCAN+rVV10_at_250_C": {"equation": "EtOH → C₂H₅O* + H*, by C–H scission", "doubts": ["Some of these results are doubtful; see the notes after them."], "sort": "scission of one of its C–H bonds", "lengths_at_its_top_Å": {"C–H, parting": 1.54}, "bader_charge_of_the_gas's_atoms_at_its_end_e": 0.1, "reaction_energy_eV": {"r²SCAN+rVV10": -1.23, "rev-vdW-DF2": -0.94}, "vibrations": "calculated", "log10_prefactor_per_second_at_250_C": 13.2, "notes_on_the_results": {"doubts": ["By r²SCAN+rVV10 at 250 °C its H could return within a second, so its rate holds only if that H is carried off.", "Its reaction energy is that of a lower form of the product, to which no way was calculated."]}}, "other_reactions": [{"equation": "EtOH → OEt* + H*, by O–H scission", "doubts": ["Some of these results are doubtful; see the notes after them."], "r²SCAN+rVV10": {"reaction_energy_eV": -0.41}, "notes_on_the_results": {"doubts": ["Its reaction energy is that of a lower form of the product, to which no way was calculated."]}}], "notes_on_the_results": {"doubts": ["The program warned of the electronic state or energy of the bound molecule (unconfirmed nonmagnetic state)."]}}, "HfO₂": {"cell": "1.19 nm², 105 atoms before the gas, 1×1 k-points and 540 eV", "whole_molecule": {"held_by": "1 bond between its O and the face's Hf and 1 hydrogen bond between its H and the face's O", "shortest_distances_Å": {"its O to the face's Hf": 2.28, "its H to the face's O": 1.73}, "its_most_stretched_bond": "O–H, by 4%", "bader_charge_of_the_bound_molecule_e": 0.01, "binding_energy_eV": {"r²SCAN+rVV10": -1.2, "rev-vdW-DF2": -1.04, "optB88-vdW": -1.2, "HSE06-D3(BJ)": -1.16, "ωB97M-V": -1.21, "spread": "0.17 eV (14%)"}, "vibrations": "calculated", "desorption": {"log10_prefactor_per_second_at_250_C": 17.5, "log10_rate_constant_per_second": {"r²SCAN+rVV10": [4.4, 7.0, 8.6], "rev-vdW-DF2": [6.4, 8.5, 10.0], "optB88-vdW": [4.5, 7.0, 8.7], "HSE06-D3(BJ)": [4.9, 7.3, 9.0], "ωB97M-V": [4.4, 6.9, 8.6], "spread": [2.0, 1.6, 1.4]}}}, "fastest_reaction_by_r²SCAN+rVV10_at_250_C": {"equation": "OH* + EtOH → OEt* + H₂O", "sort": "condensation of its O–H with the face's O–H group", "lengths_at_its_top_Å": {"O–H, parting": 1.18, "H–O, forming": 1.24, "Hf–O, forming": 2.22}, "reaction_energy_with_the_by_product_in_the_gas_eV": {"r²SCAN+rVV10": -0.07, "rev-vdW-DF2": -0.04, "optB88-vdW": -0.09, "HSE06-D3(BJ)": -0.12, "ωB97M-V": -0.05, "spread": "0.08 eV"}, "desorption_barrier_of_the_by_product_eV": {"r²SCAN+rVV10": 0.97, "rev-vdW-DF2": 0.82, "optB88-vdW": 0.91, "HSE06-D3(BJ)": 0.85, "ωB97M-V": 0.98, "spread": "0.16 eV (16%)"}, "vibrations": "calculated", "log10_prefactor_per_second_at_250_C": 13.0}, "other_reactions": [{"equation": "EtOH → OEt* + H*, by O–H scission", "r²SCAN+rVV10": {"reaction_energy_eV": -1.04}, "notes_on_the_results": {"doubts": ["At 250 °C its product mostly falls back."]}}]}}, "inhibitor_layers": {"Pt(111)": {"form": "a layer of C₂H₅O from EtOH, held by C–Pt bonds (EtOH → C₂H₅O* + ½ H₂)", "molecules_in_the_cell": 7, "molecules_per_nm2": 4.2, "bonds_to_the_face": {"C–Pt": {"for_each_molecule": 1.0, "mean_Å": 2.08}}, "widest_opening_from_above_Å": 1.6, "energy_of_adding_the_first_eV": {"r²SCAN+rVV10": -0.68, "rev-vdW-DF2": -0.52, "optB88-vdW": -0.56, "spread": "0.16 eV (24%)"}, "loss_by_heat": {"equation": "C₂H₅O* → C₂H₄O + H*", "doubts": ["Some of these results are doubtful; see the notes after them."], "reaction_energy_with_the_by_product_in_the_gas_eV": {"r²SCAN+rVV10": 1.5, "rev-vdW-DF2": 1.33, "optB88-vdW": 1.42, "spread": "0.17 eV (11%)"}, "vibrations": "calculated", "log10_rate_per_molecule_per_second": {"r²SCAN+rVV10": [1.6, 4.5, 6.2], "rev-vdW-DF2": [3.5, 5.7, 7.0], "optB88-vdW": [2.6, 5.2, 6.8], "spread": [1.9, 1.2, 0.8]}, "notes_on_the_results": {"doubts": ["The layer is crowded, in that its weakest molecule gains up to 0.3 eV less than a lone one in r²SCAN+rVV10. Any one molecule's loss can relieve that, so a fast loss may only thin the layer."]}}, "loss_by_H₂O": {"equation": "C₂H₅O* + H₂O → EtOH + OH*", "doubts": ["Some of these results are doubtful; see the notes after them."], "reaction_energy_with_the_by_product_in_the_gas_eV": {"r²SCAN+rVV10": 0.98, "rev-vdW-DF2": 0.99, "optB88-vdW": 1.11, "spread": "0.13 eV (13%)"}, "vibrations": "calculated", "log10_rate_per_molecule_per_second": {"r²SCAN+rVV10": [-6.6, -4.9, -3.7], "rev-vdW-DF2": [-8.5, -6.4, -5.0], "optB88-vdW": [-7.0, -5.5]}, "notes_on_the_results": {"doubts": ["Another proposed path, which might be lower, came to nothing in DFT.", "The layer is crowded, in that its weakest molecule gains up to 0.3 eV less than a lone one in r²SCAN+rVV10. Any one molecule's loss can relieve that, so a fast loss may only thin the layer."]}}}, "HfO₂": {"form": "a layer of C₂H₅O from EtOH, held by O–Hf bonds, in place of some of the face's OH (EtOH + OH* → C₂H₅O* + H₂O)", "molecules_in_the_cell": 7, "molecules_per_nm2": 5.9, "height_Å": 2.4, "bonds_to_the_face": {"O–Hf": {"mean_Å": 2.14}}, "share_of_the_face_hidden_from_above": 0.85, "widest_opening_from_above_Å": 3.0, "widest_opening_with_one_missing_Å": 3.3, "face's_protons_left_in_the_cell": {"O–H": 1}, "energy_of_adding_the_first_eV": {"r²SCAN+rVV10": -0.16, "rev-vdW-DF2": -0.15, "optB88-vdW": -0.19, "HSE06-D3(BJ)": -0.18, "ωB97M-V": -0.16, "spread": "0.04 eV (25%)"}, "loss_by_heat": {"equation": "C₂H₅O* + H* → EtOH", "reaction_energy_with_the_by_product_in_the_gas_eV": {"r²SCAN+rVV10": 1.13, "rev-vdW-DF2": 0.88, "optB88-vdW": 1.02, "HSE06-D3(BJ)": 1.08, "ωB97M-V": 1.12, "spread": "0.25 eV (22%)"}, "vibrations": "calculated", "log10_rate_per_molecule_per_second": {"r²SCAN+rVV10": [5.6, 8.0, 9.4], "rev-vdW-DF2": [8.4, 9.7, 10.4], "optB88-vdW": [6.9, 8.9, 10.0], "HSE06-D3(BJ)": [6.2, 8.4], "ωB97M-V": [5.7, 7.9]}, "notes_on_the_results": {"doubts": ["The step C₂H₅O* + H* → EtOH uses up a cell's 1 remaining acidic H, so by itself it can take at most 1 of its 7 molecules, and only thins the layer."]}}, "loss_by_H₂O": {"equation": "C₂H₅O* + H₂O → EtOH + OH*", "reaction_energy_with_the_by_product_in_the_gas_eV": {"r²SCAN+rVV10": 0.16, "rev-vdW-DF2": 0.16, "optB88-vdW": 0.26, "HSE06-D3(BJ)": 0.21, "ωB97M-V": 0.21, "spread": "0.10 eV (62%)"}, "vibrations": "calculated", "log10_rate_per_molecule_per_second": {"r²SCAN+rVV10": [3.8, 5.2, 5.0], "rev-vdW-DF2": [4.8, 4.5], "optB88-vdW": [3.3, 4.5, 4.5], "HSE06-D3(BJ)": [4.3, 4.2, 3.9], "ωB97M-V": [3.2, 4.5]}}}}, "precursor_on_a_full_layer": {"Pt(111)": {"note": "These take the layer as given, though r²SCAN+rVV10 doesn't show it to stay at 150 or 250 or 350 °C.", "cell": "1.67 nm², with 156 atoms in the slab and its layer, 2×2 k-points and a cutoff of 570 eV", "not_searched": ["No further reaction was searched, since in the learned potential the precursor reacts freely with the face itself."], "whole_molecule": {"held_by": "bonding of its Hf to an inhibitor's O", "shortest_distances_Å": {"its Hf to an inhibitor's O": 2.43}, "height_of_its_Hf_above_the_undisturbed_layer's_highest_heavy_atom_Å": 1.9, "bader_charge_of_the_bound_molecule_e": 0.56, "binding_energy_eV": {"r²SCAN+rVV10": -0.64, "rev-vdW-DF2": -0.3, "optB88-vdW": -0.65, "spread": "0.35 eV (55%)"}, "vibrations": "estimated", "desorption": {"log10_rate_constant_per_second": {"r²SCAN+rVV10": ["at once", "at once", "at once"], "rev-vdW-DF2": ["at once", "at once", "at once"], "optB88-vdW": ["at once", "at once", "at once"]}}}, "notes_on_the_results": {"doubts": ["The search met a form of the layer that lies 0.23 eV below the one that it was given, and its energies count from that."]}}}, "precursor_on_a_layer_with_one_molecule_missing": {"Pt(111)": {"note": "These take the layer as given, though r²SCAN+rVV10 doesn't show it to stay at 150 or 250 or 350 °C.", "cell": "1.67 nm², with 148 atoms in the slab and its layer, 2×2 k-points and a cutoff of 570 eV", "not_searched": ["No further reaction was searched, since in the learned potential the precursor reacts freely with the face itself."], "whole_molecule": {"held_by": "bonding of its Hf to an inhibitor's O", "shortest_distances_Å": {"its Hf to an inhibitor's O": 2.24}, "height_of_its_Hf_above_the_undisturbed_layer's_highest_heavy_atom_Å": 1.5, "bader_charge_of_the_bound_molecule_e": 0.71, "binding_energy_eV": {"r²SCAN+rVV10": -1.56, "rev-vdW-DF2": -1.15, "optB88-vdW": -1.53, "spread": "0.41 eV (26%)"}, "vibrations": "estimated", "desorption": {"log10_prefactor_per_second_at_250_C": 22.4, "log10_rate_constant_per_second": {"r²SCAN+rVV10": [4.0, 7.5, 9.9], "rev-vdW-DF2": [8.9, 11.5, "at once"], "optB88-vdW": [4.4, 7.8, 10.2], "spread": [4.9, 4.0, null]}}}}}, "comparison": {"about": "These are calculated steps on ideal slabs, and no forecast of whether or where a film grows, even where the methods agree. A rule that we built on such steps called 22 of 50 published cases of selective deposition rightly (44%), where always saying “no selectivity” gets 25. What follows comes from the same states as the rates above. The precursor's uptake is how often an empty site gains it for at least a second. Where the bound molecule stays that long, every collision is assumed to count, less any that a calculated saddle before that state turns back. Otherwise it's the collisions times the chance of its likeliest reaction that leaves its central atom there. It has a range where a product can fall back or carry that atom off, or where the whole molecule, if it ignored its neighbours, would fill most sites but leaves within a second, as the further step that uses that state up takes a second or no time. Where r²SCAN+rVV10 has a by-product leave within that second, its calculated exit is the further step, and gives no range. By our own criterion the inhibitor stays where a lone molecule takes the layer's form within 100 s at 100 Pa, and then can't return to the gas within a second. A form that loses an H to a metal, or an acidic one to a bare metallic nitride's N or a metal's adsorbed O (whose hop to the metal is assumed), stays instead unless it's over 0.2 eV uphill in free energy, with that H adsorbed or gone as H₂ at 0.1 Pa, and always where we lack the H's energy. The layer is then taken to be complete, unless heat removes one of its molecules, or takes one over the top of a scission on a metal (other than a β hydrogen's), within a second, which may only thin it, and the precursor then has no rate. Nor has it where a form that wouldn't last crosses such a top, or loses one of two fragments other than H, sooner than it returns to the gas. Otherwise, where no form stays the surface is taken to be clean, though a few molecules may still break there, and where only another form does, whose layer wasn't calculated, the precursor has no rate. A layer is full by our own cut-off on what a further molecule gains, and a missing molecule's site is as it was before the inhibitor came. Further bonds, cross-links and reactions of a molecule's leftover ligands are left out, and only a few sorts of loss were searched. A form that has given off a by-product is assumed not to return, though on a hydroxylated oxide it might, by taking a neighbouring OH's proton.", "the_inhibitor's_fate": {"Pt(111)": {"r²SCAN+rVV10": ["thins or decomposes", "thins or decomposes", "thins or decomposes"], "rev-vdW-DF2": ["thins or decomposes", "thins or decomposes", "thins or decomposes"], "optB88-vdW": ["thins or decomposes", "thins or decomposes", "thins or decomposes"]}, "HfO₂": {"r²SCAN+rVV10": ["is thinned by heat", "is thinned by heat", "is thinned by heat"], "rev-vdW-DF2": ["is thinned by heat", "is thinned by heat", "is thinned by heat"], "optB88-vdW": ["is thinned by heat", "is thinned by heat", "is thinned by heat"], "HSE06-D3(BJ)": ["is thinned by heat", "is thinned by heat", "is thinned by heat"], "ωB97M-V": ["is thinned by heat", "is thinned by heat", "is thinned by heat"]}}, "log10_of_the_precursor's_uptake_on_Pt(111)_over_that_on_HfO₂": {"without the inhibitor": {"r²SCAN+rVV10": [0.0, 0.0, 0.0], "rev-vdW-DF2": [0.0, 0.0, 0.2], "optB88-vdW": [0.0, 0.0, 0.0], "spread": [0.0, 0.0, 0.2]}}, "at_250_C": {"the inhibitor": "By r²SCAN+rVV10, on Pt(111) the inhibitor thins or decomposes, and on HfO₂ it is thinned by heat. On Pt(111) the layer's form lasts only if the H that it loses is carried off. On Pt(111) heat removes a better-held molecule of the layer in about 10^-4 s (C₂H₅O* → C₂H₄O + H*, +1.5 eV). What that leaves can differ from the calculated gap. On HfO₂ heat removes a better-held molecule of the layer in about 10^-8 s (C₂H₅O* + H* → EtOH, +1.1 eV), but that uses up the acidic H, and so only thins it. What that leaves can differ from the calculated gap. On HfO₂ H₂O removes a better-held molecule of the layer in about 10^-5 s (C₂H₅O* + H₂O → EtOH + OH*, +0.2 eV). What that leaves can differ from the calculated gap.", "without the inhibitor": "By r²SCAN+rVV10, on Pt(111) the precursor binds by 4.3 eV and stays, and is assumed to be taken up at every collision, which is an upper limit, as any barrier on its way in is left out. On HfO₂ the precursor is taken up by reacting (O–H* + Hf(NMe₂)₄ → O–Hf(NMe₂)₃* + HNMe₂), at about 10^4 s⁻¹. Its calculated uptake is within tenfold on the two by all 3 methods. It's over 1 s⁻¹ on both by all 3 methods."}}, "run_times": {"about": "Measured hours of all the calculations that this pair draws on, most of which other records share. A card is a GPU.", "programs": ["dft", "dft", "PET-MAD-S 1.6.0", "dft-python", "simple-dftd3 1.7"], "r²SCAN+rVV10": {"core_hours": 2362.73}, "rev-vdW-DF2": {"core_hours": 279.22}, "optB88-vdW": {"core_hours": 248.62}, "HSE06-D3(BJ)": {"core_hours": 29.49, "card_hours": 0.28}, "ωB97M-V": {"core_hours": 102.78, "card_hours": 0.59}, "searches, and other runs": {"core_hours": 887.28, "card_hours": 0.34}}}